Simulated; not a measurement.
{"formula": "Ba2UO4", "space_group": "Pbam", "property": "relaxed structure and formation energy", "method": {"name": "r²SCAN+U (U = 1 eV on uranium)", "program": "dft", "known_error": "On oxides and halides of Ce and uranium in our tests, it missed measured formation enthalpies by 0.04 eV per atom on average."}, "notes": ["A learned potential took the relaxation's first steps, and DFT finished it. No distortion of lower symmetry was looked for, except any that an order of spins or orbitals brings, so the crystal may be unstable against one.", "The values with spin–orbit coupling rest on a further run, with no atom moved and the spins started along c. All the others leave it out.", "The hull is built from a list of measured and predicted phases of these elements, in the same method. Most of those were relaxed by a learned potential and then loosely by DFT, which in a few left the potential's cell as it was.", "The energies of the metals with a U, and of O₂, F₂ and Cl₂, each have a shift that is fitted to measured formation enthalpies.", "A label such as O1 counts that element's sites, in the structure's order.", "The formation energy is relative to bcc Ba, uranium's fitted energy and O₂'s fitted energy.", "Our list of phases has no other structure of this formula, so none was compared.", "The moments on uranium are the spins alone, without the orbital moment, which opposes the spin and is usually as large or larger. The real moments on uranium, and their order, may be quite different, or they may vanish.", "Uranium has no stable isotope, so this crystal is radioactive.", "Its gap is called direct or indirect in the zone of the magnetic cell, which is twice as large as the crystal's primitive cell and folds its bands.", "The formation energy isn't corrected for spin–orbit coupling.", "In our tests on UO₂, CeO₂ and CeF₃, the gap in r²SCAN+U was about 1 to 3 eV too narrow (against the measured gaps in Chen and Kaltsoyannis, J. Phys. Chem. C 126, 11426, 2022; Lukens et al., Chemical Science, 2023; and Itoh et al., Journal of Luminescence, 2009).", "With spin–orbit coupling a gap in r²SCAN+U is usually too narrow, so it needn't be nearer the real one than the gap without.", "r²SCAN+U can choose the wrong magnetic order, or give one to a crystal that really has none."], "caution": "Some of these results are doubtful; see the notes after them.", "values": {"formation_energy_eV_per_atom": -3.29, "energy_above_hull_meV_per_atom": 0, "band_gap_eV": 0.87, "gap_is_direct": true, "least_direct_gap_eV": 0.87, "density_g_per_cm3": 7.34, "volume_Å3_per_atom": 18.65, "magnetic_order": "antiferromagnetic", "kind_of_order_is_decided_in_this_method": false, "net_moment_μB_per_formula_unit": 0.0, "band_gap_with_spin_orbit_eV": 0.74, "dimensions_of_bonding": 3, "is_polar": false, "nearest_neighbours_Å": {"U–O": 2.18, "Ba–O": 2.66}, "neighbours": {"Ba": "7 O at 2.66 to 3.16 Å", "U": "6 O (2 at 2.18 and 4 at 2.36 Å) [UO₆ octahedron, angles 76 to 104°]", "O1": "2 U at 2.36 Å (104° apart) and 3 Ba (1 at 2.66, 1 at 2.84 and 1 at 3.16 Å)", "O2": "1 U at 2.18 Å and 4 Ba at 2.71 Å"}, "shortest_distances_of_other_pairs_Å": {"Ba–Ba": 3.6, "U–U": 3.71, "Ba–U": 3.91}, "lowest_mixture_of_other_formulas": [{"formula": "BaUO3", "space_group": "Pnma", "share_of_atoms": 0.714, "formation_energy_eV_per_atom": -3.439, "structure_is_from": "the Materials Project"}, {"formula": "BaO", "space_group": "Fm-3m", "share_of_atoms": 0.286, "formation_energy_eV_per_atom": -2.833, "structure_is_from": "the Materials Project"}], "energy_above_that_mixture_meV_per_atom": -24}, "structure": {"cell": {"a": 6.465, "b": 10.878, "c": 3.713}, "sites": [["Ba", "4g", 0.0598, 0.3228, 0], ["U", "2b", 0, 0, 0.5], ["O", "4g", 0.2122, 0.0465, 0], ["O", "4h", 0.1358, 0.817, 0.5]], "relaxed_in": "r²SCAN+U (U = 1 eV on uranium)", "before_relaxation": {"source": "a calculated one, made by putting other elements into a structure from the Materials Project or the Crystallography Open Database and relaxing it with the learned potential PET-OMat", "space_group": "Pbam", "cell": {"a": 6.603, "b": 10.838, "c": 3.697}, "sites": [["Ba", "4g", 0.0586, 0.3268, 0], ["U", "2b", 0, 0, 0.5], ["O", "4g", 0.1945, 0.0516, 0], ["O", "4h", 0.1337, 0.8213, 0.5]]}}, "notes_on_the_results": {"notes": ["Through its 7 O, Ba shares faces with 2 Ba, edges with 3 Ba and 4 U, and corners with 6 Ba and 2 U. Through its 6 O, U shares edges with 8 Ba and 2 U, and corners with 4 Ba.", "The relaxed crystal is itself among the listed phases, one from Alexandria.", "The magnetic order is undecided, since the lowest states are too close to rank with confidence.", "The gap depends on the order: in r²SCAN+U and on the same k-points, another state, with a net moment of 2.0 μB per formula unit, has a gap that is 0.07 eV narrower.", "Occupations of the f shells' natural orbitals, out of 1 for each spin, with U = 1 eV on uranium: U, majority 0.98 × 2, 0.19, 0.12, 0.09, 0.06, 0.04 and minority 0.13, 0.09, 0.08, 0.04 × 2, 0.03, 0.00. These 5f orbitals are found without spin–orbit coupling, which would mix them, so the real states are combinations of them.", "The electrons with a U may settle in several states, and this is the lowest that a search found in this cell."]}, "run_times": {"relaxation_and_ground_state": ["The learned potential PET-OMat, first guess at the structure, which DFT may not use (14 atoms): 9 s on 4 vCPUs (AMD EPYC).", "r²SCAN+U single point, 14 runs: from 23 s (14 atoms, 48 k-points, light settings) to 8.4 min (28 atoms, 24 k-points, spin-polarised, light settings) on 4 vCPUs (Intel Xeon), summing to 38 min.", "r²SCAN+U single point, 6 runs (spin-polarised): from 49 s (14 atoms, 192 k-points) to 3.3 min (28 atoms, 84 k-points) on 16 vCPUs, summing to 11 min.", "r²SCAN+U search for the lowest filling of the orbitals, 2 runs (spin-polarised, light settings): 51 s (14 atoms, 18 k-points) and 72 s (28 atoms, 6 k-points) on 4 vCPUs (Intel Xeon).", "r²SCAN+U relaxation (14 atoms, 150 k-points, spin-polarised, 9 steps): 4.4 min on 16 vCPUs (Intel Xeon).", "r²SCAN+U single point with band energies, 3 runs (28 atoms, spin-polarised): from 84 s (24 k-points, bands at 10 k-points) to 3.9 min (84 k-points, bands at 15 k-points) on 16 vCPUs, summing to 7.0 min.", "r²SCAN+U+SOC single point with band energies, 2 runs (28 atoms, 24 k-points): 13 min (bands at 10 k-points) and 22 min (with a search for the band edges over many further k-points) on 16 vCPUs.", "Together these used 18 vCPU-hours."]}}